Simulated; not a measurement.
{"formula": "BPO4", "space_group": "I-4", "property": "an insulator's quasiparticle gap, with spin–orbit coupling", "method": {"name": "G₀W₀ with spin–orbit coupling, starting from the crystal as relaxed in r²SCAN", "program": "dft", "run_in": "G₀W₀ from r²SCAN", "as_run": ["G₀W₀ from r²SCAN, by the DFT code, on the structure that r²SCAN relaxed in the DFT code, with the screening's full dependence on frequency and without phonons."], "in_general": "One step of many-body perturbation theory corrects the band edges, usually r²SCAN's. With elements beyond Ni, each then moves as spin–orbit coupling moves it in r²SCAN. Excitons and phonons are left out. On 23 heavy-atom crystals it missed measured gaps by 0.2 eV on average and 0.9 at worst, mostly too wide. Beyond those, CsF's was 0.8 too narrow. Copper's filled d levels make gaps about 1 eV too narrow, probably partly because our basis is incomplete. The DFT code calculates the quasiparticle levels, and r²SCAN's with and without the coupling. Our own scripts extrapolate the first in plane waves and k-points, interpolate them onto the crystal's denser bands, and add the coupling's effect.", "caveats": ["No parameter was fitted to measurement, but r²SCAN is G₀W₀'s usual start here because it came nearest to measured gaps in tests, which may have included this crystal."]}, "notes": ["G₀W₀ from r²SCAN, by the DFT code, on the structure that r²SCAN relaxed in the DFT code, with the screening's full dependence on frequency and without phonons."], "values": {"band_gap_by_G₀W₀_in_eV": 11.26, "least_direct_gap_by_G₀W₀_in_eV": 11.52, "excess_of_the_least_direct_gap_over_the_band_gap_by_G₀W₀_in_eV": 0.26}, "structure": {"cell": {"a": 4.352, "c": 6.659}, "sites": [["B", "2a", 0, 0, 0], ["P", "2c", 0, 0.5, 0.25], ["O", "8g", 0.1387, 0.2414, 0.1231]], "relaxed_in": "r²SCAN", "starting_structure": "a measured one from the Crystallography Open Database"}, "notes_on_the_results": {"notes": ["Band gap by G₀W₀: 11.26 eV, indirect, from the zone-boundary point k = (0, 0, 1) to Γ. The least direct gap is 11.52 eV, at Γ. Here k is in the reciprocal axes of the conventional cell. No atom is heavy enough for spin–orbit coupling to matter, so it wasn't calculated.", "In r²SCAN, G₀W₀'s two edge states lie 8.26 eV apart. With bare exact exchange in place of r²SCAN's exchange and correlation they would lie 18.5 eV apart, so screening takes back 7.3 eV. The quasiparticles' weights Z are 0.83 at the top and 0.88 at the bottom.", "Convergence: 128 k-points, with the screening and the empty bands cut off at 100 eV, give an unconverged 10.69 eV. Extrapolating the mesh, from 64 and 128 points, changes that by −0.01 eV. Extrapolating the basis, by runs with harder PAW files and cutoffs of up to 400 eV on a coarser mesh, and by a remainder that is fitted to higher cutoffs in small cells, changes it by +0.57 eV. The numerical error is about ±0.06 eV, mostly from the basis."], "on_the_method": {"caveats": ["The numerical error is about ±0.06 eV, mostly from the basis."], "uncertainty_of_the_calculation": {"band gap": "0.06 eV"}}}, "run_times": {"this_calculation": ["G₀W₀@r²SCAN quasiparticle energies with their ground state, 6 runs (6 atoms): from 3 s (2×2×2 k-mesh, 159 bands, 100 eV screening cutoff) to 2.2 min (2×2×2 k-mesh, 1,161 bands, 400 eV screening cutoff) on 4 vCPUs (AMD EPYC), summing to 5.7 min.", "r²SCAN single point with band energies (6 atoms, 144 k-points, bands at 22 k-points): 2 s on 4 vCPUs (AMD EPYC).", "Together these used 23 vCPU-minutes."]}}